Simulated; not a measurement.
{"formula": "Sc4PtGa3", "space_group": "Pmm2", "property": "Bader charges", "method": {"name": "r²SCAN, with Bader's analysis of the density", "program": "our DFT code", "known_error": "In our tests on over 100 crystals, our DFT code's and VASP's mean charges of an element differed by 0.01 e in the median, and by about 0.3 e at most, in perchlorates, where our DFT code's match a calculation with all the electrons."}, "notes": ["Sites are numbered by element in the order of the structure's list, and are given only where an element's atoms differ by 0.05 e or more.", "A Bader charge is not an oxidation state: in a salt it's usually smaller, and in an alloy it also counts how the atoms share the space.", "Our own script averages the atoms' charges, and gives any maximum of the density on a bond between two like atoms of a non-metal or metalloid to those atoms.", "Electrons between the atoms, as in an electride, count as an atom's unless the density has a maximum there.", "The values leave out spin–orbit coupling."], "structure": {"cell": {"a": 3.542, "b": 4.175, "c": 10.446}, "sites": [["Sc", "1a", 0, 0, 0], ["Sc", "1b", 0, 0.5, 0.3064], ["Sc", "1c", 0.5, 0, 0.5221], ["Sc", "1d", 0.5, 0.5, 0.7984], ["Pt", "1a", 0, 0, 0.7379], ["Ga", "1b", 0, 0.5, 0.5732], ["Ga", "1c", 0.5, 0, 0.2335], ["Ga", "1d", 0.5, 0.5, 0.0802]], "relaxed_in": "r²SCAN", "starting_structure": "a calculated one from the Open Quantum Materials Database"}, "values": {"mean_charges_e": {"Sc": 1.52, "Pt": -2.12, "Ga": -1.32}, "charges_of_unlike_sites_e": {"Sc1": 1.49, "Sc2": 1.46, "Sc3": 1.52, "Sc4": 1.61, "Ga1": -1.26, "Ga2": -1.35, "Ga3": -1.36}, "mean_basin_volumes_Å3": {"Sc": 12.1, "Pt": 29.3, "Ga": 25.6}}, "ground_state": {"method": "r²SCAN", "program": "our DFT code", "energy_above_hull_meV_per_atom": 20, "magnetic_order": "none"}, "run_times": {"this_property": ["Our DFT code, r²SCAN single point with Bader charges (8 atoms, 560 k-points): 58 s on 4 vCPUs (AMD EPYC)."]}}